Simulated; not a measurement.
{"formula": "Ti6Ir7Al16", "space_group": "Fm-3m", "property": "phonon-limited electrical resistivity", "method": {"name": "An attempt at harmonic phonons and their coupling to the electrons by linear response in PBEsol, with spin–orbit coupling", "program": "dft", "known_error": "In our tests on 16 heavy metals it gave 0.6 to 1.3 times the measured resistivities, and typically 0.85 times."}, "notes": ["The second relaxation has no spin–orbit coupling.", "It's in PBEsol since we don't run r²SCAN's linear response with spin–orbit coupling."], "structure": {"cell": {"a": 12.08}, "sites": [["Ti", "24e", 0.3226, 0, 0], ["Ir", "4a", 0, 0, 0], ["Ir", "24d", 0, 0.25, 0.25], ["Al", "32f", 0.1203, 0.1203, 0.1203], ["Al", "32f", 0.3417, 0.3417, 0.3417]], "relaxed_in": "r²SCAN", "starting_structure": "a calculated one from the Materials Project"}, "values": {"resistivity_300K_microohm_cm": null}, "ground_state": {"method": "r²SCAN", "program": "dft", "energy_above_hull_meV_per_atom": 33, "magnetic_order": "none"}, "notes_on_the_results": {"notes": ["No value is given. In PBEsol it has an imaginary harmonic phonon, of 8.6i meV at q = (1, 0, 0) in the reciprocal axes of the cell that is given. The crystal may distort, or be held by its atoms' own motion, or the functional may be wrong. In that phonon, Ti has 89% of the atoms' mean square displacement. Of the mean square motion between Ti and its nearest neighbours (Al), nearly all is across the bonds. For the linear response, the crystal was first relaxed again in PBEsol, where its volume is 0.7% smaller."]}, "run_times": {"this_property": ["PBEsol single point, 2 runs (29 atoms): 10 s (3×3×3 k-mesh) and 40 s (6×6×6 k-mesh) on 4 vCPUs (Intel Xeon).", "PBEsol relaxation (29 atoms, 5×5×5 k-mesh, 4 steps): 12 s on 16 vCPUs (Intel Xeon).", "PBEsol+SOC DFPT electron–phonon coupling with its ground state, Boltzmann resistivity and Eliashberg equations, stopped early after an imaginary phonon (29 atoms, 108 k-points, 4-point q-mesh): 22 min on 60 vCPUs (Intel Xeon).", "Together these used 22 vCPU-hours."]}}